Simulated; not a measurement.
{"formula": "Cu2O", "space_group": "Cmcm", "property": "core-level binding energy in X-ray photoemission", "of": {"line": "Cu 2p3/2"}, "method": {"name": "HSE06 without the valence electrons' spin–orbit coupling, with a core electron taken out of one atom in a supercell of 48 atoms, and the valence electrons relaxed (ΔSCF)", "program": "dft", "known_error": "In our tests without moments, this calculation in HSE06 put 15 measured lines of elements past Ti too low by 0.4 to 2.8 eV, so only differences between one element's crystals should be set against measurements."}, "notes": ["The hole leaves the supercell charged. The DFT code adds 0.31 eV for its periodic images, with the electrons' permittivity of 7.7 to 7.9 that it gives in r²SCAN.", "Counted from the valence band's top, an energy tells as much of that top as of the atom's charge, and a spectrum that is counted from the Fermi level would lie higher.", "The sites of Cu are numbered as the structure lists them, and a value without a site is the mean over its atoms.", "The energies are the calculation's own, with no measured line to set their scale. In the supercell, the DFT code's search for a lower state of the electrons was off. Satellites, vibrations and surfaces are left out.", "The remaining notes are on the crystal's structure and ground state.", "r²SCAN binds monovalent Cu in oxides too weakly against divalent Cu and the metal, by about 0.1 eV for each Cu atom in our test against measurement. So it makes Cu₂O unstable against CuO and Cu, though the real one is stable.", "r²SCAN puts Cu's and Ag's filled d levels too high, so such a compound's gap is typically 0.8 to 1.5 eV too narrow, and can close."], "caution": "The crystal's structure or ground state is in some doubt; see the notes after the results.", "values": {"binding_energy_from_the_valence_band_top_eV": 929.91, "binding_energy_from_the_valence_band_top_by_site_eV": {"Cu1": 930.01, "Cu2": 929.82}, "counted_from": "the valence band's top"}, "structure": {"cell": {"a": 3.692, "b": 7.215, "c": 5.888}, "sites": [["Cu", "4a", 0, 0, 0], ["Cu", "4c", 0, 0.311, 0.25], ["O", "4c", 0, 0.8437, 0.25]], "relaxed_in": "r²SCAN", "starting_structure": "a calculated one from the Open Quantum Materials Database"}, "ground_state": {"method": "r²SCAN", "program": "dft", "energy_above_hull_meV_per_atom": 120, "magnetic_order": "none"}, "notes_on_the_results": {"notes": ["The same calculation in plain r²SCAN gives a mean of 935.91 eV. Part of that difference is the core's own, and alike in all of the element's crystals.", "The remaining notes are on the crystal's structure and ground state.", "Another structure of this formula, a measured one (COD 9007497) in space group Pn-3m, lies 93 meV per atom below the crystal."]}, "run_times": {"this_property": ["HSE06 single point (6 atoms, 128 k-points): 9 s on 16 vCPUs (AMD EPYC).", "r²SCAN DFPT permittivity and Born charges with their ground state (6 atoms, 400 k-points, further k-points of its own for the field's response): 16 s on 16 vCPUs (AMD EPYC).", "pydefect, image-charge correction: 2 s on 4 vCPUs (AMD EPYC).", "HSE06 ΔSCF core-level binding energy from a ground state and a spin-polarised core-hole run, 2 runs (48 atoms, 16 k-points): 18 to 20 min each on 32 vCPUs (AMD EPYC).", "r²SCAN single point (6 atoms, 128 k-points): 5 s on 4 vCPUs (AMD EPYC).", "r²SCAN ΔSCF core-level binding energy from a ground state and a spin-polarised core-hole run, 2 runs (48 atoms, 16 k-points): 79 s to 1.8 min each on 16 vCPUs (AMD EPYC).", "Together these used 21 vCPU-hours."]}}